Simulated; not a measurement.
{"formula": "MgCdTe2", "space_group": "I-42d", "property": "point defect", "of": {"defect": "Mg vacancy"}, "method": {"name": "HSE06 supercell at one k-point, with the atoms held where r²SCAN+rVV10 left them after a search in PBEsol, and corrected for its size", "program": "VASP 6.6.1, with our DFT code for the band gap and the permittivities, and pydefect 0.10.1 for the correction", "known_error": "This sort of defect wasn't checked systematically, but donors' levels deeper than 0.1 eV were 0.3 eV from measured ones on average, and anion vacancies' 0.5 eV; it binds localised holes less deeply than our study in r²SCAN, by up to 2 eV in the widest gaps."}, "notes": ["Charges from +4 to −2 were calculated, in a supercell of 48 atoms whose images lie 12.1 Å apart. There, at one mean-value k-point, away from Γ, VASP relaxed 37 defect structures with PBEsol, and then, with r²SCAN+rVV10, the best at each charge that the defect held. A relaxation stops, often at its first step in the second functional, once it is predicted to gain under 4 meV more in the first or 8 meV in the second, and that gain is counted. One that runs out of steps may have up to 50 meV left. The size correction (after Kumagai and Oba) uses a static permittivity of 8.6 to 8.7 by axis.", "The remaining notes are on the crystal's structure and ground state.", "The gap in r²SCAN+rVV10 is typically 20 to 30% too narrow, by our tests.", "With spin–orbit coupling a gap in r²SCAN+rVV10 is usually too narrow, so it needn't be nearer the real one than the gap without."], "caution": "Some of these results are doubtful; see the notes after them.", "values": {"host_band_gap_eV": 2.45, "stable_charges": [2, 0, -2], "further_charges_may_be_stable": true, "transition_levels": [{"charges": "+2/0", "above_valence_band_eV": 0.5, "below_conduction_band_eV": 1.95}, {"charges": "0/-2", "above_valence_band_eV": 0.94, "below_conduction_band_eV": 1.51}]}, "structure": {"cell": {"a": 6.471, "c": 12.977}, "sites": [["Mg", "4a", 0, 0, 0], ["Cd", "4b", 0, 0, 0.5], ["Te", "8d", 0.2441, 0.25, 0.125]], "relaxed_in": "r²SCAN+rVV10", "starting_structure": "a calculated one from the Materials Project"}, "ground_state": {"method": "r²SCAN+rVV10", "program": "our DFT code", "energy_above_hull_meV_per_atom": 3, "magnetic_order": "none"}, "notes_on_the_results": {"notes": ["VASP then ran HSE06 on seven of the defect's structures and on the perfect cell, with the atoms held. Those are the states that were stable in r²SCAN or might become so, and the hybrid hasn't tested any other charge. The valence-band top is the perfect cell's highest level, moved by r²SCAN's step from its k-point to the true top, and the gap of 2.5 eV is HSE06's by our DFT code. These values leave out spin–orbit coupling, which narrows the ground state's gap by 0.26 eV.", "As the Fermi level rises through the gap, the defect's charge goes from +2 to 0, then −2. (+2/0) lies 0.50 eV above the valence-band top and 1.95 eV below the conduction-band bottom. It takes more than one electron at once (negative U), and there the charge +1 lies 0.24 eV higher. (0/−2) lies 0.94 eV above the valence-band top and 1.51 eV below the conduction-band bottom. It takes more than one electron at once, but there the charge −1 lies 0.04 eV higher, so near that a negative U isn't shown.", "Counting from the valence-band top, the study from r²SCAN+rVV10's energies, in the same gap, has (+2/0) at 0.37 eV; (0/−1) unsettled at 0.50 eV; (−1/−2) at 1.09 eV. That study's energy at a charge of −1 isn't plain r²SCAN's, whose self-interaction tends to spread a carrier. The trapped hole's energy is taken from its orbital, as calculated in the same structure without that carrier.", "At a charge of −2, its 4 nearest Te (at first 2.78 Å away) move about 0.25 Å inwards. At a charge of 0, its 4 nearest Te (at first 2.78 Å away) move by 0.2 to 0.6 Å inwards, and two Te have formed a bond of 2.84 Å. At a charge of +2, one Te atom nearby moves 3.4 Å, into the empty site, and then has 3 Te at 2.96 Å.", "With self-interaction taken out, the study in r²SCAN traps a hole 1.09 eV from the valence-band top, at a charge of −1. Methods can differ by half an eV or more on such a carrier, even on one structure.", "At a charge of 0 at least one starting structure didn't settle, or rearranged the whole cell, and is left out. At a charge of 0 or above, the vacancy's holes can bond the anions around it in many ways. So further starting structures brought those anions together, or moved one towards the empty site. The most promising new structures, if any, were also relaxed in r²SCAN+rVV10, and count where it finds them clearly lower. A still lower one isn't ruled out.", "At a charge of +2 it has in effect become Te on Mg's site beside a vacancy of Te. No barrier to that change was calculated, so a plain vacancy may persist, with other levels. Only the nearest neighbours are listed, so longer bonds may be left out.", "HSE06 often makes so wide a gap too narrow, by a few tenths of an eV or, in the widest, by over 2 eV, so levels may lie further from one edge or both than is given, and one just inside the true gap may be missed."]}, "run_times": {"this_property": ["Our DFT code, r²SCAN single point, 2 runs (8 atoms): 8 s (32 k-points) and 11 s (147 k-points) on 4 vCPUs (AMD EPYC).", "Our DFT code, r²SCAN single point with band energies, 3 runs (8 atoms): from 6 s (32 k-points, bands at 3 k-points) to 11 s (32 k-points, bands at 39 k-points) on 4 vCPUs (AMD EPYC), summing to 27 s.", "Our DFT code, HSE06 single point (8 atoms, 32 k-points): 25 s on 16 vCPUs (AMD EPYC).", "Our DFT code, r²SCAN DFPT Γ-point phonons, permittivity and Born charges with their ground state (8 atoms, 75 k-points, further k-points of its own for the field's response): 50 s on 16 vCPUs (AMD EPYC).", "pydefect, finite-size charge corrections, 45 runs: 2 to 3 s each on 4 vCPUs, summing to 99 s.", "Its runs, timed or not, include those on the perfect crystal, and the semilocal search for the defect's structures."]}}